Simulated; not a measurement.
{"formula": "LaZn2Ga2", "space_group": "I4/mmm", "property": "Bader charges", "method": {"name": "r²SCAN, with Bader's analysis of the density", "program": "our DFT code", "known_error": "In our tests on over 100 crystals, our DFT code's and VASP's mean charges of an element differed by 0.01 e in the median, and by about 0.3 e at most, in perchlorates, where our DFT code's match a calculation with all the electrons."}, "notes": ["A Bader charge is not an oxidation state: in a salt it's usually smaller, and in an alloy it also counts how the atoms share the space.", "Our own script averages the atoms' charges, and gives any maximum of the density on a bond between two like atoms of a non-metal or metalloid to those atoms.", "Electrons between the atoms, as in an electride, count as an atom's unless the density has a maximum there."], "structure": {"cell": {"a": 4.284, "c": 10.613}, "sites": [["La", "2a", 0, 0, 0], ["Zn", "4d", 0, 0.5, 0.25], ["Ga", "4e", 0, 0, 0.3818]], "relaxed_in": "r²SCAN", "starting_structure": "a calculated one from the Alexandria database"}, "values": {"mean_charges_e": {"La": 1.46, "Zn": -0.18, "Ga": -0.55}, "mean_basin_volumes_Å3": {"La": 22.9, "Zn": 17.2, "Ga": 20.1}}, "ground_state": {"method": "r²SCAN", "program": "our DFT code", "energy_above_hull_meV_per_atom": 0, "magnetic_order": "none"}, "run_times": {"this_property": ["Our DFT code, r²SCAN single point with Bader charges (5 atoms, 864 k-points): 16 s on 4 vCPUs (Intel Xeon)."]}}